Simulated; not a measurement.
{"formula": "Na2LiBr3", "space_group": "Immm", "property": "effective masses", "method": {"name": "r²SCAN+rVV10 without spin–orbit coupling or phonons, as the bare bands' conductivity masses, averaged over each edge's carriers at 300 K", "program": "The DFT code and BoltzTraP2 26.3.1", "known_error": "In our tests against HSE06 with spin–orbit coupling, r²SCAN's mean masses were 8% off for the electrons of 12 semiconductors and 13% off for the holes of nine, which were mostly too light."}, "notes": ["A carrier's mass is the harmonic mean over directions.", "The distance to the next band is the least at one k-point, among the states within 0.1 eV of the edge.", "The remaining notes are on the crystal's structure and ground state.", "The gap of a halide in r²SCAN+rVV10 is typically 25 to 35% too narrow, by our tests."], "structure": {"cell": {"a": 4.044, "b": 5.795, "c": 12.223}, "sites": [["Na", "4i", 0, 0, 0.3313], ["Li", "2a", 0, 0, 0], ["Br", "2d", 0.5, 0, 0.5], ["Br", "4j", 0.5, 0, 0.1559]], "relaxed_in": "r²SCAN+rVV10", "starting_structure": "a calculated one from the Alexandria database"}, "values": {"electron_mass_mₑ": 0.34, "electron_masses_by_direction_mₑ": {"along b": 0.34, "along c": 0.34, "along a": 0.35}, "electron_density_of_states_mass_mₑ": 0.34, "effective_density_of_conduction_states_at_300_K_per_cm3": 4.9e+18, "conduction_bottom_at": "Γ", "distance_to_the_next_conduction_band_eV": 2.28, "hole_mass_mₑ": 2.1, "hole_masses_by_direction_mₑ": {"along a": 1.4, "along b": 2.2, "along c": 4.1}, "hole_density_of_states_mass_mₑ": 4.3, "effective_density_of_valence_states_at_300_K_per_cm3": 2.3e+20, "valence_top_at": "Γ", "distance_to_the_next_valence_band_eV": 0.0}, "ground_state": {"method": "r²SCAN+rVV10", "program": "dft", "energy_above_hull_meV_per_atom": 13, "magnetic_order": "none"}, "run_times": {"this_property": ["r²SCAN+rVV10 single point with band energies, 2 runs (6 atoms, 64 k-points): 9 s (bands at 66 k-points) and 9 s (bands at 62 k-points) on 4 vCPUs (Intel Xeon).", "r²SCAN+rVV10 single point with band energies, 4 runs (6 atoms, 64 k-points): from 3 s (bands at 271 k-points) to 6 s (bands at 320 k-points) on 16 vCPUs, summing to 20 s.", "BoltzTraP2, band interpolation and Boltzmann transport (6 atoms, 5 bands, 631 irreducible k-points): 39 s on 4 vCPUs (AMD EPYC).", "Together these used 9.1 vCPU-minutes."]}}